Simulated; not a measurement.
{"formula": "La2ScIr4Si3", "space_group": "P-4m2", "property": "Mössbauer parameters", "of": {"nucleus": "193Ir"}, "method": {"name": "r²SCAN", "program": "dft", "known_error": "These runs use's own PAW data, which differ from the ground state's."}, "notes": ["Spin–orbit coupling is left out, which can move the gradients at and beside Ir. In our tests it moved some heavy elements' by next to nothing, and Bi's in Bi₂Se₃ by over half."], "values": {"sites": {"Ir1": {"isomer_shift_mm_per_s": 0.07, "quadrupole_splitting_mm_per_s": 1.87, "Vzz_1e21_V_per_m2": 12.1, "asymmetry": 0, "Vzz_axis": "along c"}, "Ir2": {"isomer_shift_mm_per_s": 0.05, "quadrupole_splitting_mm_per_s": 0.83, "Vzz_1e21_V_per_m2": 5.41, "asymmetry": 0, "Vzz_axis": "along c"}, "Ir3": {"isomer_shift_mm_per_s": 1.54, "quadrupole_splitting_mm_per_s": 7.04, "Vzz_1e21_V_per_m2": 45.6, "asymmetry": 0.09, "Vzz_axis": "at right angles to c"}}, "mean_isomer_shift_mm_per_s": 0.8}, "structure": {"cell": {"a": 4.158, "c": 10.644}, "sites": [["La", "2g", 0, 0.5, 0.2574], ["Sc", "1a", 0, 0, 0], ["Ir", "1c", 0.5, 0.5, 0.5], ["Ir", "1d", 0, 0, 0.5], ["Ir", "2g", 0, 0.5, 0.8506], ["Si", "1b", 0.5, 0.5, 0], ["Si", "2g", 0, 0.5, 0.6191]], "relaxed_in": "r²SCAN", "starting_structure": "a calculated one from the Alexandria database"}, "ground_state": {"method": "r²SCAN", "program": "dft", "energy_above_hull_meV_per_atom": 38, "magnetic_order": "none"}, "notes_on_the_results": {"notes": ["The parameters are for atoms at rest. Velocities are for the γ ray of 73 keV. The splitting has the sign of eQVzz, for the ground level's tabulated quadrupole moment Q of +751 mb (Stone, IAEA, INDC(NDS)-0833, 2021). A site's number counts its element's sites in the structure's order.", "By Löwdin's projections in the DFT code, Ir1's d orbitals hold 8.09 electrons, and dxy + dx²−y² − (dxz + dyz)/2 − dz² is −0.23, with z along the axis of Vzz; Ir2's d orbitals hold 8.06 electrons, and dxy + dx²−y² − (dxz + dyz)/2 − dz² is −0.18, with z along the axis of Vzz; Ir3's d orbitals hold 8.15 electrons, and dxy + dx²−y² − (dxz + dyz)/2 − dz² is −0.09, with z along the axis of Vzz. These counts move charge from anions to cations, so they compare only between sites with like neighbours, and to about 0.03 electron. A positive imbalance makes Vzz more positive, but uneven p orbitals, which aren't counted, often outweigh it.", "The isomer shift is against Ir metal, from the density at the nucleus by a straight line that is fitted to the measured shifts of 7 sites. So few sites make the known error itself unsure, and five of them are complex ions, which we calculated in salts of our own choice."]}, "run_times": {"this_property": ["r²SCAN single point with electric field gradients (10 atoms, 2,250 k-points): 2.5 min on 4 vCPUs (Intel Xeon).", "r²SCAN single point with electric field gradients on a coarser k-mesh as a check (10 atoms, 968 k-points): 84 s on 4 vCPUs (Intel Xeon).", "r²SCAN single point (10 atoms, 486 k-points): 31 s on 4 vCPUs (AMD EPYC).", "Together these used 18 vCPU-minutes."]}}